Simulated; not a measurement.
{"formula": "Fe5Pt", "space_group": "Cmmm", "property": "surface energy and work function", "of": {"face": "(0 1 0)", "terminations": ["FePt, with 2 Fe at 1.52 Å beneath it as cut", "2 Fe, with 2 Fe at 1.40 Å beneath it as cut"]}, "method": {"name": "r²SCAN on a slab", "program": "dft", "known_error": "In our r²SCAN tests on four faces of Fe and Ni, work functions were 0.25 to 1.0 eV too low, and Fe's mean surface energy matched measurement; other magnets' are untested."}, "notes": ["The slab was started in the crystal's magnetic order, and no other was tried at the face.", "The surface stress is rough: in our test on one face of a metal, it went from 0.8 to 1.9 N/m with the mesh and the thickness.", "The moments are sizes, for each element's outermost atoms, however deep those lie. Each is within a sphere whose radius is about 0.4 of its atom's shortest bond, so a change in that bond at the face changes the value by that alone.", "The cut breaks 29.5 Fe–Fe (2.55 to 2.91 Å) and 29.5 Fe–Pt (2.55 to 2.92 Å) bonds per nm², for the two new faces together.", "The slab's two sides differ, so its energy and stress are their means, and any pair of numbers is in the order of the terminations.", "The slab is bare and stoichiometric. A learned potential (PET-OMat) chose its cut and starting positions, from which r²SCAN relaxed it, with its middle held. A reconstruction may have been missed, and no other thickness was tried.", "The values leave out spin–orbit coupling.", "The remaining notes are on the crystal's structure and ground state.", "r²SCAN can give a metal moments that are too large, or that the real one lacks, and can choose the wrong order."], "structure": {"cell": {"a": 4.123, "b": 8.865, "c": 4.116}, "sites": [["Fe", "2a", 0, 0, 0], ["Fe", "4i", 0, 0.3279, 0], ["Fe", "4j", 0, 0.17, 0.5], ["Pt", "2c", 0.5, 0, 0.5]], "relaxed_in": "r²SCAN", "starting_structure": "a calculated one from the Alexandria database", "slab": {"atoms": 18, "thickness_A": 13.3, "surface_cell": {"a": 4.12, "b": 4.12, "gamma": 90.0}}}, "values": {"mean_surface_energy_J_per_m2": 2.55, "work_function_eV": [4.44, 3.71], "mean_tensile_surface_stress_averaged_over_directions_N_per_m": 2.5, "outer_atoms_move_out_from_slab_middle_A": [{"Fe": -0.06, "Pt": -0.05}, {"Fe": -0.06}], "moment_within_spheres_of_topmost_atoms_μB": [{"Fe": 3.22, "Pt": 0.48}, {"Fe": 3.17, "Pt": 0.55}], "their_moment_within_spheres_in_the_crystal_μB": [{"Fe": 2.87, "Pt": 0.58}, {"Fe": 2.96, "Pt": 0.58}]}, "ground_state": {"method": "r²SCAN", "program": "dft", "energy_above_hull_meV_per_atom": 0, "magnetic_order": "ferromagnetic"}, "run_times": {"this_property": ["The learned potential PET-OMat, first guess at the structure, which DFT may not use (6 atoms): 8 s on 4 vCPUs (Intel Xeon).", "The learned potential PET-OMat, screening and relaxations of candidate slabs, 4 runs (at most 96 atoms): from 25 s (1 face) to 2.3 min (14 faces) on 16 vCPUs, summing to 3.9 min.", "r²SCAN relaxation in a fixed cell, 2 runs (18 atoms, 81 k-points, spin-polarised, cell with vacuum): 96 s (4 steps) and 4.1 min (5 steps) on 4 vCPUs (Intel Xeon 6975P-C).", "r²SCAN relaxation in a fixed cell, 2 runs (spin-polarised, cell with vacuum, 5 steps): 1.9 min (18 atoms, 72 k-points) and 1.9 min (36 atoms, 40 k-points) on 16 vCPUs.", "r²SCAN single point, 5 runs (spin-polarised): from 59 s (6 atoms, 3,136 k-points) to 4.7 min (18 atoms, 196 k-points, cell with vacuum) on 4 vCPUs, summing to 14 min.", "r²SCAN single point, 3 runs (spin-polarised): from 85 s (12 atoms, 1,512 k-points) to 4.3 min (36 atoms, 84 k-points, cell with vacuum) on 16 vCPUs (Intel Xeon), summing to 8.3 min.", "Together these used 5.5 vCPU-hours.", "These runs were for 4 cuts of its faces together."]}}